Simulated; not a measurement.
{"formula": "YSnSe", "space_group": "P4/nmm", "property": "relaxed structure and formation energy", "method": {"name": "r²SCAN+rVV10", "program": "dft"}, "notes": ["A learned potential took the relaxation's first steps, and DFT finished it. No distortion of lower symmetry was looked for, except any that an order of spins or orbitals brings, so the crystal may be unstable against one.", "The values with spin–orbit coupling rest on a further run, with no atom moved. All the others leave it out.", "The hull is built from a list of measured and predicted phases of these elements, in the same method. Most of those were relaxed by a learned potential and then loosely by DFT, which in a few left the potential's cell as it was.", "In our tests the cohesive energies of 22 transition metals missed by 0.4 eV per atom on average, and a compound carries its elements' errors in proportion.", "The states at the Fermi level are averaged over about 0.1 eV.", "The formation energy is relative to hcp Y (ferromagnetic in r²SCAN+rVV10, unlike the real metal; the moments lower that metal by about 40 meV per Y atom), grey Sn and trigonal Se.", "Our list of phases has no other structure of this formula, so none was compared."], "values": {"formation_energy_eV_per_atom": -1.418, "energy_above_hull_meV_per_atom": 33, "cohesive_energy_eV_per_atom": 4.92, "band_gap_eV": 0.0, "states_at_fermi_level_per_eV_per_atom": 0.36, "unenhanced_sommerfeld_coefficient_mJ_per_K2_per_mol_of_atoms": 0.86, "density_g_per_cm3": 6.33, "volume_Å3_per_atom": 25.05, "magnetic_order": "none", "formation_energy_with_spin_orbit_eV_per_atom": -1.42, "band_gap_with_spin_orbit_eV": 0.0, "states_at_fermi_level_with_spin_orbit_per_eV_per_atom": 0.37, "dimensions_of_bonding": 3, "is_polar": false, "nearest_neighbours_Å": {"Sn–Sn": 2.87, "Y–Se": 2.94}, "neighbours": {"Y": "5 Se (1 at 2.94 and 4 at 2.95 Å) and 4 Sn at 3.42 Å", "Sn": "4 Sn at 2.87 Å and 4 Y at 3.42 Å", "Se": "5 Y (1 at 2.94 and 4 at 2.95 Å) [SeY₅ square pyramid]"}, "lowest_mixture_of_other_formulas": [{"formula": "Y2Se3", "space_group": "Fddd", "share_of_atoms": 0.556, "formation_energy_eV_per_atom": -2.192, "structure_is_from": "the Materials Project"}, {"formula": "YSn3", "space_group": "Cmcm", "share_of_atoms": 0.444, "formation_energy_eV_per_atom": -0.525, "structure_is_by_analogy": true}], "energy_above_that_mixture_meV_per_atom": 33}, "structure": {"origin_choice": 2, "cell": {"a": 4.054, "c": 9.147}, "sites": [["Y", "2c", 0.25, 0.25, 0.3008], ["Sn", "2a", 0.75, 0.25, 0], ["Se", "2c", 0.25, 0.25, 0.6225]], "relaxed_in": "r²SCAN+rVV10", "before_relaxation": {"source": "a calculated one from the Alexandria database", "space_group": "P4/nmm", "origin_choice": 2, "cell": {"a": 4.093, "c": 9.191}, "sites": [["Y", "2c", 0.25, 0.25, 0.3014], ["Sn", "2a", 0.75, 0.25, 0], ["Se", "2c", 0.25, 0.25, 0.6231]]}}, "notes_on_the_results": {"notes": ["Through its 5 Se, Y shares edges with 8 Y, and corners with 4 Y (Y–Se–Y 153°). That count leaves out Sn.", "No lower state came from starting with parallel spins."], "on_the_method": {"known_error": "On compounds with a large volume per atom in our tests, it missed measured formation enthalpies by 0.06 eV per atom and volumes by 1.7% on average. Its competing phases and elements may have used any of our builds. Put on one zero, their energies agreed within 0.13 meV per atom in nine of ten, but about one magnetic run in fifty ended in another state."}}, "run_times": {"relaxation_and_ground_state": ["The learned potential PET-MAD, first guess at the structure, which DFT may not use (6 atoms): 9 s on 4 vCPUs (AMD EPYC).", "r²SCAN+rVV10 single point, 5 runs (6 atoms): from 6 s (216 k-points, light settings) to 10 s (576 k-points) on 4 vCPUs (AMD EPYC), summing to 40 s.", "r²SCAN+rVV10 relaxation (6 atoms, 256 k-points, 6 steps): 17 s on 4 vCPUs (AMD EPYC).", "r²SCAN+rVV10 relaxation (6 atoms, 576 k-points, 5 steps): 8 s on 16 vCPUs (AMD EPYC).", "r²SCAN+rVV10 single point with band energies (6 atoms, 294 k-points, bands at 148 k-points): 7 s on 16 vCPUs (AMD EPYC).", "r²SCAN+rVV10 single point with density of states (6 atoms, 128 k-points, 1,024-point k-mesh for the density of states): 11 s on 4 vCPUs (AMD EPYC).", "r²SCAN+rVV10+SOC single point with density of states (6 atoms, 128 k-points, 1,024-point k-mesh for the density of states): 14 s on 16 vCPUs (AMD EPYC).", "Together these used 13 vCPU-minutes."]}}